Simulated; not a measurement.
{"formula": "Co3Al3Si4", "space_group": "Im-3m", "property": "vacancy", "of": {"defect": "Si vacancy", "charge": 0}, "method": {"name": "r²SCAN supercell, relaxed in a fixed cell", "program": "dft", "known_error": "In 25 pure metals the vacancy's energy was 0.3 eV from the measured one on average and up to 1.1 eV off; no alloy or metallic compound was checked, and of magnetic compounds only two oxides, whose O vacancies were 0.3 and 0.9 eV too high."}, "notes": ["It is in a supercell of 80 atoms that repeats every 11.4 Å.", "In the compound the chemical potential of Si is at most its element's, and wherever it is lower, the vacancy costs less by as much.", "The remaining notes are on the crystal's structure and ground state.", "r²SCAN puts the magnetic metals Cr, Fe and Co too low in energy beside many of their compounds, so one that has been made can seem unstable, most of all where that element is among its competing phases."], "caution": "Some of these results are doubtful; see the notes after them.", "structure": {"cell": {"a": 8.037}, "sites": [["Co", "12e", 0.3349, 0, 0], ["Al", "12d", 0.25, 0, 0.5], ["Si", "16f", 0.1608, 0.1608, 0.1608]], "relaxed_in": "r²SCAN", "starting_structure": "a calculated one from the Materials Project"}, "values": {"formation_energy_with_its_atom_put_in_its_element_eV": 2.35, "the_same_with_no_atom_moved_eV": 2.47, "element_as": "Si (space group Fd-3m)", "change_of_net_moment_muB": 0.0}, "ground_state": {"method": "r²SCAN", "program": "dft", "energy_above_hull_meV_per_atom": 41, "magnetic_order": "none"}, "notes_on_the_results": {"notes": ["The energy with no atom moved is rough, since it adds the gain by relaxing as found on the relaxation's coarser k-points.", "Relaxing moves the nearest atoms: 3 Co by 0.01 Å inwards; 4 Si by under 0.01 Å on average.", "The final run's finer k-points lowered the vacancy's energy by 0.19 eV, which is included. A learned potential (PET-OMat) gave DFT its first guess, and found no other low minimum by pushing the atoms around this vacancy."]}, "run_times": {"this_property": ["The learned potential PET-OMat, relaxations of a supercell with a vacancy (79 atoms, 1 defect position): 24 s on 16 vCPUs (Intel Xeon).", "r²SCAN relaxation in a fixed cell, 2 runs (16 k-points): 32 s (79 atoms, 5 steps) and 34 s (80 atoms, 4 steps) on 16 vCPUs (Intel Xeon).", "r²SCAN single point, 3 runs (79 atoms): from 69 s (16 k-points, spin-polarised) to 77 s (5×5×5 k-mesh) on 16 vCPUs (Intel Xeon), summing to 3.7 min.", "r²SCAN single point, 3 runs: from 8 s (20 atoms, 4×4×4 k-mesh) to 23 s (20 atoms, 500 k-points) on 4 vCPUs, summing to 52 s.", "Together these used 87 vCPU-minutes.", "Its runs, timed or not, include those on the perfect crystal, but not any shared ones behind its element's energy."]}}